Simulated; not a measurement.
{"formula": "Li2EuGeS4", "space_group": "I-42m", "property": "relaxed structure and ground state", "method": {"name": "LDA", "program": "dft", "in_general": "The crystal is relaxed with density functional theory in a plane-wave PAW code, using LDA, the local density approximation, with spin. DFT starts from a learned potential's guess (PET-MAD or PET-OMat) where that lies near the starting structure, and from the starting structure too where the guess goes far. A few collinear magnetic orders are tried wherever a moment survives, and the relaxation keeps the starting symmetry unless such an order lowers it. All this is at 0 K, for perfectly ordered crystals, without zero-point energy, spin–orbit coupling, a Hubbard U or long-range dispersion forces.", "caveats": ["The ground state's runs didn't search the filling of the open d or f shell, so a state of lower energy, perhaps with a gap, may have been missed.", "Its PAW files were made for PBE, and in tests two programs' LDA formation energies typically differed by 0.01 eV per atom, and by 0.02 in oxides."]}, "caution": "Some of these results are doubtful; see the notes after them.", "structure": {"cell": {"a": 6.41, "c": 7.354}, "sites": [["Li", "4d", 0, 0.5, 0.25], ["Eu", "2a", 0, 0, 0], ["Ge", "2b", 0, 0, 0.5], ["S", "8i", 0.2016, 0.2016, 0.3303]], "relaxed_in": "LDA", "starting_structure": "a measured one from the Crystallography Open Database", "before_relaxation": {"space_group": "I-42m", "cell": {"a": 6.545, "c": 7.696}, "sites": [["Li", "4d", 0, 0.5, 0.25], ["Eu", "2a", 0, 0, 0], ["Ge", "2b", 0, 0, 0.5], ["S", "8i", 0.1964, 0.1964, 0.3364]]}}, "values": {"volume_Å3_per_atom": 18.88, "density_g_per_cm3": 4.03, "formation_energy_eV_per_atom": -1.308, "band_gap_eV": 0.06, "least_direct_gap_eV": 0.08, "magnetic_order": "antiferromagnetic", "net_spin_moment_μB_per_formula_unit": 0.0, "largest_atomic_spin_moment_μB": 6.75}, "measured": ["Measured at an unlisted temperature: a = 6.545 Å and c = 7.696 Å (Aitken et al., Chemistry of Materials, 2001; COD 4000111). The relaxed volume is 8.3% smaller. In the measured cell, the relaxed fractional coordinates put every atom within 0.07 Å of its measured place."], "notes_on_the_results": {"notes": ["Relaxed Li₂EuGeS₄: space group I-42m, 8 atoms in the primitive cell, 18.88 Å³ per atom, 4.03 g/cm³", "Neighbours: Li has 4 S at 2.38 Å [LiS₄, with angles of 94 and 151°]. Eu has 8 S (4 at 2.98 and 4 at 3.04 Å) [EuS₈ triangular dodecahedron]. Ge has 4 S at 2.21 Å [GeS₄ tetrahedron]. S has 1 Ge at 2.21 Å, 2 Li at 2.38 Å and 2 Eu at 2.98 and 3.04 Å. The shortest Li–Li distance is 3.68 Å, Eu–Ge 3.68 Å, Li–Eu 3.69 Å and Li–Ge 3.69 Å.", "Formation energy: −1.308 eV per atom, from bcc Li (space group Im-3m), bcc Eu (space group Im-3m, antiferromagnetic in LDA), Ge (space group Fd-3m) and orthorhombic S₈ (space group Fddd).", "Magnetism: undecided, since the lowest states are too close to rank with confidence. One has a net moment of 7.0 μB per formula unit, and the results here are for another, which is antiferromagnetic, with no net moment. Spins are opposed in half of the Eu–Eu pairs at 5.84 Å and in all at 6.41 Å. The spins form (111) layers 1.9 Å apart, two up and two down. The pairs that S bridges at over 140° are Eu–S–Eu at 5.84 Å (152°), half opposed. The moments within atomic spheres, whose radii are about 0.4 of each atom's shortest bond and so grow with it, are Eu ±6.75 μB.", "This is the lowest state found from eight collinear starts. On the structure relaxed from parallel spins, rougher runs with fewer k-points give the states these energies in meV per Eu, by the share of Eu–Eu pairs that are opposed: this order (half at 5.84 Å, all at 6.41 Å and all at 7.35 Å), −1.5; half at 5.84 Å, half at 6.41 Å and all at 7.35 Å, −1.4; half at 5.84 Å, all at 6.41 Å and none at 7.35 Å, −1.2; all at 5.84 Å, none at 6.41 Å and none at 7.35 Å, −0.3; parallel, 0. With the full k-points, and relaxed only where that promised a gain, this state lies 1.8 meV per Eu below parallel spins. This order promised next to none, so its structure is the one to which the parallel start relaxed. The list leaves out further states, from −0.2 up.", "Band gap (LDA): 0.06 eV, indirect. The least direct gap is 0.08 eV. That is in the zone of the magnetic cell, which is 4 times as large as the crystal's primitive cell and folds its bands. But LDA puts europium's filled 4f states too high, so the real gap may be much wider."], "on_the_method": {"caveats": ["The least direct gap is 0.08 eV. That is in the zone of the magnetic cell, which is 4 times as large as the crystal's primitive cell and folds its bands. But LDA puts europium's filled 4f states too high, so the real gap may be much wider."]}}, "run_times": {"this_calculation": ["The learned potential PET-OMat, first guess at the structure, which DFT may not use (8 atoms): 9 s on 4 vCPUs (Intel Xeon).", "LDA single point, 13 runs (spin-polarised): from 8 s (8 atoms, 75 k-points) to 45 s (32 atoms, 3×3×3 k-mesh, light settings) on 4 vCPUs (AMD EPYC), summing to 5.0 min.", "LDA single point, 5 runs (spin-polarised): from 7 s (16 atoms, 108 k-points, light settings) to 50 s (32 atoms, 144 k-points) on 16 vCPUs, summing to 89 s.", "LDA relaxation (8 atoms, 5×5×5 k-mesh, spin-polarised, 6 steps): 16 s on 4 vCPUs (AMD EPYC).", "LDA single point with band energies, 2 runs (32 atoms, 144 k-points, spin-polarised): 26 s (bands at 15 k-points) and 3.0 min (bands at 63 k-points) on 16 vCPUs.", "Together these used 1.7 vCPU-hours."]}}